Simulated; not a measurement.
{"formula": "Na3La2PuSe6", "space_group": "C2/m", "property": "effective masses", "method": {"name": "r²SCAN+rVV10 without spin–orbit coupling or phonons, as the bare bands' conductivity masses, averaged over each edge's carriers at 300 K", "program": "The DFT code and BoltzTraP2 26.3.1"}, "notes": ["A carrier's mass is the harmonic mean over directions.", "The distance to the next band is the least at one k-point, among the states within 0.1 eV of the edge.", "A density-of-states mass is that of one band with both spins which would hold as many carriers.", "The moments are held in their order, which a real crystal may have lost at 300 K. Another order, even of nearly the same energy, can halve or double a heavy mass.", "Values are capped at 50 mₑ. A heavier mass is only rough, and the interpolation's noise can make it far too light.", "In reality an actinide's 5f bands are much changed by spin–orbit coupling and by correlation, which are left out, so the figures for any edge that is made of them are only a rough guide.", "Coordinates of k are in the reciprocal axes of the conventional cell.", "The remaining notes are on the crystal's structure and ground state.", "A partly filled 5f shell has several states in r²SCAN, and a calculation can end in one that is up to 0.1 eV per atom above the lowest, with another gap and another ranking of the magnetic orders.", "r²SCAN puts the filled 5f levels of plutonium too high and the empty ones too low, so the real gap may be much wider than r²SCAN's.", "With spin–orbit coupling a gap in r²SCAN+rVV10 is usually too narrow, so it needn't be nearer the real one than the gap without.", "r²SCAN+rVV10 can choose the wrong magnetic order, or give one to a crystal that really has none."], "caution": "Some of these results are doubtful; see the notes after them.", "values": {"electron_mass_mₑ": 20, "electron_masses_by_direction_mₑ": {"along b": 9.6, "at 9° from [10−1]": 30, "at 10° from [101]": "over 50"}, "electron_density_of_states_mass_mₑ": 13, "effective_density_of_conduction_states_at_300_K_per_cm3": 1.2e+21, "conduction_bottom_at": "near k = (0.14, 0.71, −0.33)", "distance_to_the_next_conduction_band_of_its_spin_eV": 0.0, "distance_to_the_conduction_bottom_of_the_other_spin_eV": 0.64, "hole_mass_mₑ": "over 50", "hole_masses_by_direction_mₑ": {"at 8° from c": 46, "at 8° from the normal to the bc plane": "over 50", "along b": "over 50"}, "hole_density_of_states_mass_mₑ": 11, "effective_density_of_valence_states_at_300_K_per_cm3": 9.6e+20, "valence_top_at": "zone-boundary point k = (0, 1, 0)", "distance_to_the_next_valence_band_of_its_spin_eV": 0.09, "distance_to_the_valence_top_of_the_other_spin_eV": 1.04}, "structure": {"cell": {"a": 7.48, "b": 12.915, "c": 7.266, "beta": 110.01}, "sites": [["Na", "2a", 0, 0, 0], ["Na", "4g", 0, 0.3332, 0], ["La", "4h", 0, 0.1666, 0.5], ["Pu", "2d", 0, 0.5, 0.5], ["Se", "4i", 0.2529, 0, 0.7397], ["Se", "8j", 0.2437, 0.3367, 0.7408]], "relaxed_in": "r²SCAN+rVV10", "starting_structure": "a calculated one from the Alexandria database"}, "ground_state": {"method": "r²SCAN+rVV10", "program": "dft", "energy_above_hull_meV_per_atom": 1, "magnetic_order": "ferromagnetic", "kind_of_order_is_decided_in_this_method": false}, "notes_on_the_results": {"notes": ["Electrons, whose edge lies at a point near k = (0.14, 0.71, −0.33): 9.55 mₑ along b, 29.9 at 9° from [10−1] and 68 at 10° from [101], with a harmonic mean of 19.6. Their density-of-states mass, that of one band with both spins which would hold as many carriers as all their valleys do, is 13.3 mₑ. At the edge's own wavevector, the next band of its spin lies 0.12 eV higher. Among the states within 0.1 eV of the edge, that vertical distance falls to zero. The other spin's edge lies about 0.64 eV higher.", "Holes, whose edge lies at the zone-boundary point k = (0, 1, 0): 45.8 mₑ at 8° from c, 99 at 8° from the normal to the bc plane and 280 along b, with a harmonic mean of 85. Their density-of-states mass, that of one band with both spins which would hold as many carriers as all their valleys do, is 11.3 mₑ. At the edge's own wavevector, the next band of its spin lies 0.20 eV lower. Among the states within 0.1 eV of the edge, that vertical distance falls to about 0.09 eV. The other spin's edge lies about 1.04 eV lower.", "HSE06 puts the conduction bottom at zone-boundary point k = (0, 1, 0), so the electrons' masses may differ from these.", "HSE06 puts the valence top at Γ, so the holes' masses may differ from these.", "The gap of these bands, 0.97 eV, is well under HSE06's, 2.33, so their edges may be other states than the real ones, or have other shapes.", "The remaining notes are on the crystal's structure and ground state.", "The ground state's moments on plutonium are the spins alone, without the orbital moments that spin–orbit coupling brings. The real moments on plutonium, and their order, may be quite different, or they may vanish.", "The magnetic order is undecided, since the lowest states are too close to rank with confidence. The spins lie 7.3 Å or more apart and hardly couple, so they would be paramagnetic at all but the lowest temperatures."], "on_the_method": {"known_error": "We have no test on magnets or on bands as narrow as its electrons' and holes', whose masses depend strongly on the functional, and whose real carriers often hop as small polarons."}}, "run_times": {"this_property": ["r²SCAN+rVV10 single point with band energies, 5 runs (12 atoms, 180 k-points, spin-polarised): from 2.0 min (bands at 55 k-points) to 3.7 min (bands at 320 k-points) on 16 vCPUs (Intel Xeon), summing to 14 min.", "BoltzTraP2, band interpolation and Boltzmann transport (12 atoms, 7 bands, 309 irreducible k-points): 4 s on 4 vCPUs (Intel Xeon).", "Together these used 3.8 vCPU-hours."]}}